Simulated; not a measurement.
{"material": "amorphous Sn₀.₆Sc₀.₄O₁.₈ on 4H-SiC", "family": "amorphous insulators on GaN and silicon carbide", "design": {"channel": "4H-SiC", "host": "Sn", "guest": "Sc", "share": 0.4, "nitrogen": 0}, "what": "one cell of amorphous Sn₀.₆Sc₀.₄O₁.₈", "formula": "Sc16Sn24O72", "method": "Quenched from the melt with the learned potential PET-MAD, which also gave the vibrations, and relaxed with its cell in r²SCAN (our DFT code). The gap with vibrations is from one snapshot, so its difference from the gap at rest is noisy. A gap is at Γ. It passes over one filled level for every 20 anions, and up to as many empty ones that are spread over fewer than ten atoms. The optical permittivity is from r²SCAN in VASP.", "check_against_measurements": {"summary": "Barriers for holes were compared with 18 photoemission values from three groups, mostly of simple oxides on GaN. A change of insulator within one group's values was 0.63 eV off, against 1.03 eV for predicting no change, but among the metal oxides alone it was hardly better than predicting no change. Barriers for electrons failed the same check (1.6 eV off, no better than no change), and oxynitrides, the interface's own dipole and the other properties are unchecked.", "properties": {"barrier for holes": {"bar": "missed, with an error in a change of 0.63 eV, where 0.5 was allowed and predicting no change gives 1.03", "least_change_taken_as_resolved": "0.65 eV"}}, "failed": {"barrier for electrons": "an error in a change of 1.63 eV, against a bar of 0.50 and 1.60 for predicting no change"}}, "known_limit": "Against 12 measured cases on GaN and SiC, ten of this method's conduction edges were within about 0.8 eV, as often high as low. MgO's was about 3 eV too low, and that of an oxide of Al and Ti 1.5 eV too high. So a change in the barrier for electrons between insulators was no better than predicting none.", "caveats": ["By our own rule, a cell is partly crystallised if its cations' strongest Bragg peak is over half a perfect crystal's. Glassy ones have 0.15 to 0.4 of it, and some lie between.", "The hybrid's gaps of these glasses can miss those of real films by about 2 eV either way. Silica's is 9.9 eV against a measured 8.9 (Afanas'ev and Stesmans, 2000), and MgO's barriers on GaN are 2.3 eV for holes and 0.1 for electrons, against a measured 1.2 and 2.8 (Supardan and colleagues, 2019)."], "quench_ps": 14.7, "partly_crystallised": false, "density_g_cm3": 5.41, "optical_permittivity_zz": 4.085, "gap_ev": {"r2scan": 2.446, "hse06": 3.462, "dielectric_dependent_pbe0": 4.153, "dielectric_dependent_pbe0_with_vibrations": 3.843}, "cations": {"Sc": {"anions_around": 6.062, "median_bond_angstrom": 2.117}, "Sn": {"anions_around": 5.792, "median_bond_angstrom": 2.061}}, "largest_force_left_ev_angstrom": 0.03, "structure_from_learned_potential": {"lattice_angstrom": [[11.485, 0.0, 0.0], [0.0, 11.485, 0.0], [0.0, 0.0, 11.485]], "sites_fractional": [["Sc", 0.8359, 0.0093, 0.6929], ["O", 0.2882, 0.0774, 0.4368], ["Sn", 0.8035, 0.6799, 0.6665], ["O", 0.2217, 0.3456, 0.9446], ["Sn", 0.3562, 0.7305, 0.6341], ["Sc", 0.3224, 0.4097, 0.8086], ["Sc", 0.6664, 0.1823, 0.1422], ["O", 0.2719, 0.4783, 0.1483], ["O", 0.4826, 0.4883, 0.8072], ["O", 0.498, 0.3917, 0.0507], ["O", 0.5739, 0.2924, 0.4991], ["Sn", 0.4813, 0.5797, 0.3776], ["Sn", 0.3743, 0.0644, 0.113], ["O", 0.7097, 0.1773, 0.318], ["O", 0.2419, 0.7571, 0.5057], ["O", 0.0327, 0.0199, 0.6961], ["O", 0.2971, 0.5382, 0.3828], ["Sn", 0.4574, 0.8019, 0.1297], ["O", 0.5007, 0.4376, 0.2761], ["Sc", 0.6847, 0.3429, 0.3855], ["O", 0.8712, 0.5307, 0.0814], ["O", 0.2205, 0.2115, 0.7438], ["Sc", 0.3895, 0.3395, 0.1887], ["Sn", 0.8474, 0.5146, 0.9091], ["O", 0.8715, 0.5107, 0.7129], ["O", 0.3852, 0.3597, 0.5908], ["O", 0.0704, 0.8142, 0.8843], ["O", 0.2768, 0.0943, 0.9671], ["O", 0.4113, 0.718, 0.8024], ["O", 0.1173, 0.3116, 0.4458], ["Sn", 0.8574, 0.8718, 0.4433], ["Sn", 0.884, 0.3739, 0.1687], ["O", 0.4139, 0.1265, 0.6421], ["O", 0.1002, 0.6294, 0.1075], ["O", 0.898, 0.6242, 0.5174], ["Sn", 0.0796, 0.6869, 0.4885], ["Sc", 0.7582, 0.6228, 0.3961], ["O", 0.0896, 0.6865, 0.3146], ["Sn", 0.5673, 0.6506, 0.8678], ["O", 0.8361, 0.3443, 0.8785], ["O", 0.0252, 0.5043, 0.8847], ["O", 0.8671, 0.1743, 0.7371], ["Sn", 0.0682, 0.8516, 0.7061], ["Sc", 0.5998, 0.5109, 0.1337], ["O", 0.891, 0.5171, 0.3069], ["O", 0.6486, 0.8068, 0.8993], ["Sc", 0.6218, 0.9715, 0.9083], ["Sn", 0.2473, 0.417, 0.4999], ["Sn", 0.5235, 0.9917, 0.6308], ["Sn", 0.0574, 0.507, 0.7112], ["O", 0.0088, 0.3371, 0.676], ["Sc", 0.8365, 0.1666, 0.9369], ["O", 0.5213, 0.6586, 0.043], ["O", 0.0716, 0.6778, 0.6729], ["Sn", 0.1458, 0.4865, 0.0172], ["Sn", 0.354, 0.122, 0.81], ["Sc", 0.3751, 0.9364, 0.4057], ["O", 0.0171, 0.8482, 0.5145], ["Sn", 0.7468, 0.8772, 0.1746], ["O", 0.8863, 0.836, 0.7113], ["O", 0.3336, 0.2959, 0.3694], ["O", 0.2427, 0.8357, 0.7383], ["O", 0.7346, 0.7745, 0.5216], ["O", 0.6681, 0.9976, 0.7135], ["O", 0.6368, 0.511, 0.4718], ["O", 0.2239, 0.475, 0.6797], ["O", 0.8381, 0.6757, 0.8503], ["O", 0.36, 0.9374, 0.2316], ["O", 0.4482, 0.8548, 0.5585], ["O", 0.4629, 0.9871, 0.8045], ["O", 0.8482, 0.2128, 0.1036], ["O", 0.2475, 0.1848, 0.1748], ["O", 0.293, 0.7691, 0.0626], ["O", 0.4771, 0.9477, 0.0281], ["Sn", 0.5794, 0.3517, 0.8961], ["O", 0.6497, 0.3522, 0.7278], ["O", 0.4868, 0.1827, 0.1689], ["Sn", 0.8196, 0.3373, 0.6949], ["Sn", 0.4272, 0.2033, 0.4856], ["O", 0.3904, 0.7046, 0.2718], ["O", 0.0216, 0.1639, 0.9215], ["O", 0.8415, 0.0347, 0.5113], ["O", 0.7034, 0.0164, 0.0787], ["O", 0.432, 0.2705, 0.844], ["O", 0.5912, 0.847, 0.2321], ["O", 0.4441, 0.6002, 0.5539], ["O", 0.0512, 0.3601, 0.107], ["O", 0.036, 0.0897, 0.3349], ["O", 0.8405, 0.7534, 0.3064], ["O", 0.7076, 0.3764, 0.1938], ["Sc", 0.9452, 0.6574, 0.1927], ["Sn", 0.2458, 0.747, 0.8986], ["O", 0.2442, 0.5735, 0.8961], ["O", 0.9126, 0.2968, 0.3234], ["O", 0.513, 0.0433, 0.4573], ["O", 0.8678, 0.7911, 0.0833], ["Sc", 0.1448, 0.2187, 0.0304], ["O", 0.8161, 0.3451, 0.5203], ["Sc", 0.1786, 0.1776, 0.3455], ["Sc", 0.547, 0.4533, 0.6195], ["Sn", 0.8722, 0.1273, 0.3548], ["Sc", 0.9614, 0.4123, 0.4448], ["O", 0.0919, 0.5152, 0.5146], ["O", 0.6253, 0.6224, 0.2771], ["O", 0.8331, 0.9663, 0.2952], ["O", 0.8235, 0.9923, 0.881], ["Sc", 0.8854, 0.8299, 0.9125], ["O", 0.6543, 0.201, 0.9521], ["O", 0.6444, 0.621, 0.7082], ["Sn", 0.0529, 0.1827, 0.7524], ["Sn", 0.2352, 0.628, 0.232], ["O", 0.6702, 0.5098, 0.9448]]}, "structure_after_r2scan": {"lattice_angstrom": [[11.687, -0.084, 0.076], [-0.084, 11.252, 0.314], [0.076, 0.314, 11.028]], "sites_fractional": [["Sc", 0.8297, 0.0192, 0.6816], ["O", 0.2951, 0.0889, 0.428], ["Sn", 0.7426, 0.741, 0.7075], ["O", 0.201, 0.324, 0.9383], ["Sn", 0.3512, 0.734, 0.6239], ["Sc", 0.311, 0.3776, 0.7959], ["Sc", 0.6563, 0.1254, 0.1555], ["O", 0.2706, 0.4748, 0.1442], ["O", 0.4684, 0.4691, 0.8115], ["O", 0.5183, 0.3852, 0.056], ["O", 0.5722, 0.3086, 0.4898], ["Sn", 0.524, 0.632, 0.3546], ["Sn", 0.3739, 0.0783, 0.1131], ["O", 0.719, 0.1384, 0.3229], ["O", 0.2622, 0.798, 0.4811], ["O", 0.0359, 0.0326, 0.6873], ["O", 0.2095, 0.5595, 0.3889], ["Sn", 0.4459, 0.8096, 0.1319], ["O", 0.5005, 0.49, 0.2573], ["Sc", 0.7112, 0.294, 0.3939], ["O", 0.857, 0.52, 0.085], ["O", 0.2262, 0.2022, 0.7401], ["Sc", 0.4021, 0.3588, 0.1891], ["Sn", 0.8423, 0.5193, 0.9061], ["O", 0.8621, 0.5201, 0.7182], ["O", 0.3886, 0.3524, 0.61], ["O", 0.0757, 0.8093, 0.8779], ["O", 0.2623, 0.0697, 0.9752], ["O", 0.3955, 0.7085, 0.7978], ["O", 0.1399, 0.3169, 0.4528], ["Sn", 0.8601, 0.8586, 0.4677], ["Sn", 0.8856, 0.3635, 0.1813], ["O", 0.4176, 0.1068, 0.6423], ["O", 0.0925, 0.6127, 0.0942], ["O", 0.8165, 0.6993, 0.5533], ["Sn", 0.1156, 0.6987, 0.4587], ["Sc", 0.7996, 0.5778, 0.427], ["O", 0.101, 0.7299, 0.2798], ["Sn", 0.5428, 0.6354, 0.8663], ["O", 0.8248, 0.3411, 0.8916], ["O", 0.0178, 0.505, 0.8799], ["O", 0.8701, 0.1823, 0.7357], ["Sn", 0.0761, 0.8619, 0.6901], ["Sc", 0.6309, 0.5095, 0.1289], ["O", 0.9247, 0.4953, 0.3075], ["O", 0.6331, 0.8049, 0.8356], ["Sc", 0.6239, 0.9757, 0.9054], ["Sn", 0.2742, 0.4318, 0.4979], ["Sn", 0.5506, 0.983, 0.6293], ["Sn", 0.0462, 0.5241, 0.6989], ["O", 0.004, 0.3456, 0.6617], ["Sc", 0.8378, 0.1617, 0.939], ["O", 0.531, 0.6771, 0.0451], ["O", 0.1277, 0.6861, 0.6615], ["Sn", 0.1411, 0.4686, 0.0105], ["Sn", 0.3499, 0.0905, 0.8103], ["Sc", 0.3802, 0.9385, 0.4094], ["O", 0.0304, 0.8437, 0.5079], ["Sn", 0.7353, 0.8142, 0.2043], ["O", 0.8987, 0.8517, 0.7159], ["O", 0.3478, 0.3204, 0.3726], ["O", 0.2498, 0.8632, 0.7322], ["O", 0.7124, 0.8932, 0.5887], ["O", 0.6654, 0.0624, 0.7288], ["O", 0.6309, 0.5526, 0.4701], ["O", 0.2066, 0.4655, 0.6636], ["O", 0.827, 0.6916, 0.8664], ["O", 0.3535, 0.9373, 0.23], ["O", 0.47, 0.8448, 0.5561], ["O", 0.4698, 0.9639, 0.8063], ["O", 0.8452, 0.186, 0.1249], ["O", 0.267, 0.2086, 0.1713], ["O", 0.2905, 0.7584, 0.0572], ["O", 0.4789, 0.9616, 0.0328], ["Sn", 0.5732, 0.3304, 0.8971], ["O", 0.6456, 0.3482, 0.7273], ["O", 0.4931, 0.177, 0.1869], ["Sn", 0.8154, 0.3481, 0.6999], ["Sn", 0.4323, 0.2046, 0.4893], ["O", 0.379, 0.6971, 0.2696], ["O", 0.0162, 0.1539, 0.9242], ["O", 0.8862, 0.0376, 0.4907], ["O", 0.6858, 0.9569, 0.1002], ["O", 0.4252, 0.2394, 0.8681], ["O", 0.565, 0.8094, 0.2808], ["O", 0.4104, 0.5888, 0.5282], ["O", 0.0444, 0.3443, 0.1138], ["O", 0.0576, 0.1104, 0.2454], ["O", 0.8705, 0.7257, 0.3391], ["O", 0.7158, 0.3734, 0.2252], ["Sc", 0.9522, 0.6518, 0.1947], ["Sn", 0.2375, 0.7401, 0.8871], ["O", 0.2375, 0.564, 0.8865], ["O", 0.9084, 0.2703, 0.3472], ["O", 0.5188, 0.0511, 0.4523], ["O", 0.8692, 0.7809, 0.093], ["Sc", 0.1254, 0.1901, 0.0559], ["O", 0.8105, 0.3885, 0.5176], ["Sc", 0.1877, 0.1905, 0.3388], ["Sc", 0.5438, 0.4607, 0.6153], ["Sn", 0.8919, 0.0985, 0.307], ["Sc", 0.9861, 0.3888, 0.4555], ["O", 0.0077, 0.5579, 0.5168], ["O", 0.6936, 0.6348, 0.2469], ["O", 0.826, 0.9325, 0.2982], ["O", 0.8166, 0.9886, 0.8886], ["Sc", 0.905, 0.8375, 0.9213], ["O", 0.6536, 0.1736, 0.9649], ["O", 0.6162, 0.6169, 0.7011], ["Sn", 0.0576, 0.1903, 0.7498], ["Sn", 0.2301, 0.6346, 0.2067], ["O", 0.6652, 0.5108, 0.9357]]}, "run_times": ["r²SCAN and HSE06 on the channel's crystal in our DFT code (8 atoms): 8 s on 16 vCPUs (Intel Xeon).", "melt, quench and vibrations of the glass with PET-MAD, 6 runs (112 atoms): 2,767 to 2,899 s each on 4 vCPUs (AMD EPYC).", "r²SCAN relaxation of the glass in our DFT code, 6 runs (112 atoms): 122 to 1,559 s each on 16 vCPUs (AMD EPYC, Intel Xeon).", "levels of the glass in our DFT code, once with HSE06 and twice with dielectric-dependent PBE0, 6 runs (112 atoms): 342 to 696 s each on 16 vCPUs (AMD EPYC, Intel Xeon).", "melt and quench of the insulator on the channel with PET-MAD, 10 runs (278 atoms): 900 to 1,630 s each on 16 vCPUs (AMD EPYC, Intel Xeon).", "r²SCAN relaxation of the stack in our DFT code, 10 runs (374 atoms): 197 to 1,348 s each on 16 vCPUs (Intel Xeon)."]}